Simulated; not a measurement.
{"formula": "Tl2VBr4F2", "space_group": "I4/mmm", "property": "relaxed structure and formation energy", "method": {"name": "r²SCAN+U+rVV10 (U = 1 eV on V)", "program": "our DFT code", "known_error": "On oxides and halides with a U in our tests, it missed measured formation enthalpies by 0.03 eV per atom and volumes by 2% on average. Its competing phases and elements may have used any of our builds. Put on one zero, their energies agreed within 0.13 meV per atom in nine of ten, but about one magnetic run in fifty ended in another state."}, "notes": ["A learned potential took the relaxation's first steps, and DFT finished it. No distortion of lower symmetry was looked for, except any that an order of spins or orbitals brings, so the crystal may be unstable against one.", "The values with spin–orbit coupling rest on a further run, with no atom moved and the spins started along c. All the others leave it out. In our tests on six compounds, our DFT code and VASP differed by 0.01 eV per atom on average in the coupling's effect on the formation energy.", "The hull is built from a list of measured and predicted phases of these elements, in the same method. Most of those were relaxed by a learned potential and then loosely by DFT, which in a few left the potential's cell as it was.", "The energies of the metals with a U, and of O₂, F₂ and Cl₂, each have a shift that is fitted to measured formation enthalpies.", "In our tests on fluorides of Cr and Co, the method favoured the metal's higher valence by about 0.2 eV per metal atom, which bears on the energy above the hull.", "The formation energy is relative to hcp Tl, V's fitted energy, solid Br₂ and F₂'s fitted energy.", "Our list of phases has no other structure of this formula, so none was compared.", "Its gap is called direct or indirect in the zone of the magnetic cell, which is twice as large as the crystal's primitive cell and folds its bands.", "In our tests on five chlorides and bromides, the gap in r²SCAN with a U was up to 1.5 eV too narrow. We have tested no fluoride, whose gap may be several eV too narrow.", "r²SCAN+U+rVV10 can choose the wrong magnetic order, or give one to a crystal that really has none.", "A U can give moments to a compound with one d electron that really has none, as it does the metal SrVO₃, and VO₂, whose ions really pair."], "caution": "Some of these results are doubtful; see the notes after them.", "structure": {"cell": {"a": 7.404, "c": 8.545}, "sites": [["Tl", "4d", 0, 0.5, 0.25], ["V", "2a", 0, 0, 0], ["Br", "8h", 0.2416, 0.2416, 0], ["F", "4e", 0, 0, 0.206]], "relaxed_in": "r²SCAN+U+rVV10 (U = 1 eV on V)", "before_relaxation": {"source": "a calculated one, made by putting other elements into a structure from the Materials Project or the Crystallography Open Database and relaxing it with the learned potential PET-OMat", "space_group": "Fmmm", "cell": {"a": 8.96, "b": 10.736, "c": 10.903}, "sites": [["Tl", "8f", 0.25, 0.25, 0.25], ["V", "4a", 0, 0, 0], ["Br", "8h", 0, 0.2379, 0], ["Br", "8i", 0, 0, 0.2345], ["F", "8g", 0.2011, 0, 0]]}}, "values": {"formation_energy_eV_per_atom": -1.509, "energy_above_hull_meV_per_atom": 51, "band_gap_eV": 1.05, "gap_is_direct": false, "least_direct_gap_eV": 1.07, "density_g_per_cm3": 5.79, "volume_Å3_per_atom": 26.02, "magnetic_order": "antiferromagnetic", "kind_of_order_is_decided_in_this_method": true, "net_moment_μB_per_formula_unit": 0.0, "formation_energy_with_spin_orbit_eV_per_atom": -1.468, "band_gap_with_spin_orbit_eV": 1.02, "dimensions_of_bonding": 3, "is_polar": false, "nearest_neighbours_Å": {"V–F": 1.76, "V–Br": 2.53, "Tl–Br": 3.38}, "neighbours": {"Tl": "8 Br at 3.38 Å [TlBr₈ cube]", "V": "2 F at 1.76 Å (180° apart) and 4 Br at 2.53 Å [VF₂Br₄ octahedron]", "Br": "1 V at 2.53 Å and 4 Tl at 3.38 Å", "F": "1 V at 1.76 Å"}, "shortest_distances_of_other_pairs_Å": {"Tl–F": 3.72}, "lowest_mixture_of_other_formulas": [{"formula": "Tl2Br3", "space_group": "C2/c", "share_of_atoms": 0.556, "formation_energy_eV_per_atom": -0.826, "structure_is_from": "the Materials Project"}, {"formula": "VF3", "space_group": "R-3c", "share_of_atoms": 0.296, "formation_energy_eV_per_atom": -3.189}, {"formula": "VBr3", "space_group": "P-1", "share_of_atoms": 0.148, "formation_energy_eV_per_atom": -1.048, "structure_is_by_analogy": true}], "energy_above_that_mixture_meV_per_atom": 51}, "notes_on_the_results": {"notes": ["The crystal's relaxation began in space group Fmmm with 9 atoms in the primitive cell, and ended within 0.03 Å of the higher symmetry of space group I4/mmm.", "Through its 8 Br, Tl shares faces with 2 Tl, edges with 4 Tl and 4 V, and corners with 8 Tl. Through its 4 Br and 2 F, V shares edges with 8 Tl.", "Occupations of the d shells' natural orbitals, out of 1 for each spin, with U = 1 eV on V: V, majority 1.00, 0.38, 0.36, 0.20 × 2 and minority 0.36, 0.31, 0.16 × 2, 0.10.", "The electrons with a U may settle in several states, and this is the lowest that a search found in this cell."]}, "run_times": {"relaxation_and_ground_state": ["Our DFT code, r²SCAN+U+rVV10 single point, 10 runs: from 7 s (9 atoms, 72 k-points, light settings) to 19 s (9 atoms, 6×6×6 k-mesh, spin-polarised) on 4 vCPUs (Intel Xeon), summing to 2.4 min.", "Our DFT code, r²SCAN+U+rVV10 single point, 2 runs (18 atoms, spin-polarised, light settings): 5 s (64 k-points) and 11 s (48 k-points) on 16 vCPUs.", "Our DFT code, r²SCAN+U+rVV10 search for the lowest filling of the orbitals, 2 runs (spin-polarised, light settings): 28 s (18 atoms, 8 k-points) and 68 s (9 atoms, 16 k-points) on 4 vCPUs (Intel Xeon).", "Our DFT code, r²SCAN+U+rVV10 relaxation, 5 runs (spin-polarised): from 6 s (9 atoms, 72 k-points, 5 steps) to 22 s (9 atoms, 45 k-points, 7 steps) on 16 vCPUs, summing to 73 s.", "Our DFT code, r²SCAN+U+rVV10 single point with band energies, 3 runs (18 atoms, spin-polarised): from 7 s (96 k-points, bands at 34 k-points) to 24 s (96 k-points, bands at 17 k-points) on 16 vCPUs, summing to 42 s.", "Our DFT code, r²SCAN+U+rVV10+SOC single point with band energies (18 atoms, 3×3×3 k-mesh, bands at 11 k-points): 29 s on 16 vCPUs (Intel Xeon).", "Together these used 59 vCPU-minutes."]}}